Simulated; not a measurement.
{"formula": "KVO3", "space_group": "P2_1/m", "property": "relaxed structure and formation energy", "method": {"name": "r²SCAN", "program": "dft", "known_error": "On oxides and halides in our tests, it missed measured formation enthalpies by 0.07 eV per atom and volumes by 1% on average. Its competing phases and elements may have used any of our builds. Put on one zero, their energies agreed within 0.13 meV per atom in nine of ten, but about one magnetic run in fifty ended in another state."}, "notes": ["The hull is built from a list of measured and predicted phases of these elements, in the same method. Most of those were relaxed by a learned potential and then loosely by DFT, which in a few left the potential's cell as it was.", "In our tests the cohesive energies of 22 transition metals missed by 0.4 eV per atom on average, and a compound carries its elements' errors in proportion.", "A label such as O1 counts that element's sites, in the structure's order.", "The formation energy is relative to bcc K, bcc V and O₂ molecules.", "In a chromate or an alkali metal's vanadate, the gap in r²SCAN can be too wide, as four were by 15 to 23% in our tests."], "values": {"formation_energy_eV_per_atom": -2.511, "energy_above_hull_meV_per_atom": 32, "cohesive_energy_eV_per_atom": 5.32, "band_gap_eV": 2.84, "gap_is_direct": false, "least_direct_gap_eV": 2.86, "density_g_per_cm3": 2.46, "volume_Å3_per_atom": 18.66, "magnetic_order": "none", "dimensions_of_bonding": 3, "is_polar": false, "nearest_neighbours_Å": {"V–O": 1.63, "K–O": 2.68}, "neighbours": {"K": "7 O at 2.68 to 3.09 Å", "V": "5 O (1 at 1.63, 2 at 1.79 and 2 at 1.91 Å) [VO₅ square pyramid]", "O1": "1 V at 1.63 Å and 3 K (1 at 2.68 and 2 at 3.09 Å)", "O2": "2 V at 1.79 and 1.91 Å (99° apart) and 2 K at 2.71 and 2.81 Å"}, "shortest_distances_of_other_pairs_Å": {"V–V": 2.83, "K–V": 3.56}, "lowest_mixture_of_other_formulas": [{"formula": "K3V5O14", "space_group": "P31m", "share_of_atoms": 0.55, "formation_energy_eV_per_atom": -2.544, "structure_is_from": "the Materials Project"}, {"formula": "K5V3O10", "space_group": "P4_12_12", "share_of_atoms": 0.45, "formation_energy_eV_per_atom": -2.498, "structure_is_from": "the Materials Project"}], "energy_above_that_mixture_meV_per_atom": 13}, "measured": ["Measured on KVO3 (Pbcm): band gap 3.1 eV (powder, 295 K, diffuse reflectance).", "Measured on KVO3 (orthorhombic, Pbcm): density 2.848 g/cm³ (calculated from measured cell, X-ray density).", "Measured on KVO3 (orthorhombic, Pbcm): formation enthalpy -1170 kJ/mol.", "Measured on KVO3 (Pbcm): volume 15.87 Å³/atom (diffraction)."], "structure": {"cell": {"a": 5.74, "b": 5.138, "c": 6.802, "beta": 111.52}, "sites": [["K", "2e", 0.0664, 0.25, 0.2608], ["V", "2e", 0.4126, 0.25, 0.92], ["O", "2e", 0.2011, 0.25, 0.6813], ["O", "4f", 0.3296, 0.5054, 0.062]], "relaxed_in": "r²SCAN", "before_relaxation": {"source": "a calculated one from the Alexandria database", "space_group": "P2_1/m", "cell": {"a": 5.875, "b": 5.236, "c": 6.922, "beta": 113.78}, "sites": [["K", "2e", 0.0779, 0.25, 0.2581], ["V", "2e", 0.4194, 0.25, 0.9159], ["O", "2e", 0.1962, 0.25, 0.673], ["O", "4f", 0.3348, 0.5026, 0.0646]]}}, "notes_on_the_results": {"notes": ["DFT reaches this structure both by itself and after a learned potential has taken the relaxation's first steps. No distortion of lower symmetry was looked for, except any that an order of spins or orbitals brings, so the crystal may be unstable against one.", "Through its 5 O, V shares edges with 2 V. That count leaves out K.", "The crystal lies 32 meV per atom above another structure of this formula, a measured one (COD 1527491) in space group Pbcm. That structure has a formation energy of −2.543 eV per atom and 15.7 Å³ per atom, and is listed with 20 atoms in its primitive cell. On its own mesh of k-points, that structure's gap is 3.4 eV in r²SCAN.", "No moments survive from a start with parallel spins.", "The band gap is indirect, from the zone-boundary point k = (0.5, 0, 0) to Γ. The least direct gap lies at the zone-boundary point k = (0.5, 0, 0). Here k is in the reciprocal axes of the conventional cell."]}, "run_times": {"relaxation_and_ground_state": ["The learned potential PET-OMat, first guess at the structure, which DFT may not use (10 atoms): 12 s on 4 vCPUs (AMD EPYC).", "r²SCAN single point, 3 runs (10 atoms): from 12 s (60 k-points, spin-polarised) to 14 s (216 k-points) on 4 vCPUs (Intel Xeon), summing to 38 s.", "r²SCAN relaxation, 2 runs (10 atoms): 13 s (30 k-points, 6 steps) and 26 s (60 k-points, 8 steps) on 4 vCPUs (Intel Xeon).", "r²SCAN single point with band energies (10 atoms, 60 k-points, bands at 125 k-points): 7 s on 16 vCPUs (Intel Xeon).", "r²SCAN single point with band energies (10 atoms, 60 k-points, bands at 49 k-points): 11 s on 4 vCPUs (Intel Xeon).", "Together these used 8.5 vCPU-minutes."]}}